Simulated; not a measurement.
{"formula": "CsYFeS3", "space_group": "P2_1/m", "property": "band gap", "method": {"name": "HSE06, without phonons or spin–orbit coupling", "program": "dft", "known_error": "In our tests on 44 magnetic insulators of 3d metals, HSE06 missed the measured gap, mostly an edge of absorption, by 0.7 eV on average, and was usually too wide."}, "notes": ["Whether the gap is direct is judged in the zone of the magnetic cell, which is twice as large as the crystal's primitive cell and folds its bands.", "HSE06 can open a false gap in a magnetic chalcogenide, pnictide or intermetallic compound of V, Cr, Fe, Co or Ni that is really a metal, or make a real gap far too wide: in one of our tests three times the measured one.", "The remaining notes are on the crystal's structure and ground state.", "r²SCAN's large moments can open a gap in a chalcogenide or pnictide of Fe, Co or Ni that is really a metal, as FeSe is, though a real gap may also be over twice as wide.", "r²SCAN+rVV10 can choose the wrong magnetic order, or give one to a crystal that really has none.", "r²SCAN puts the magnetic metals Cr, Fe and Co too low in energy beside many of their compounds, so this crystal's energy above the hull may be too high."], "caution": "The crystal's structure or ground state is in some doubt; see the notes after the results.", "structure": {"cell": {"a": 9.381, "b": 3.954, "c": 9.592, "beta": 111.2}, "sites": [["Cs", "2e", 0.2113, 0.25, 0.2393], ["Y", "2e", 0.6663, 0.25, 0.1419], ["Fe", "2e", 0.0747, 0.25, 0.5947], ["S", "2e", 0.1266, 0.25, 0.8478], ["S", "2e", 0.526, 0.25, 0.8428], ["S", "2e", 0.8175, 0.25, 0.4581]], "relaxed_in": "r²SCAN+rVV10", "starting_structure": "a calculated one from the Open Quantum Materials Database"}, "values": {"band_gap_eV": 2.35, "gap_type": "direct", "least_direct_gap_eV": 2.35}, "ground_state": {"method": "r²SCAN+rVV10", "program": "dft", "energy_above_hull_meV_per_atom": 31, "band_gap_eV": 0.36, "magnetic_order": "antiferromagnetic"}, "notes_on_the_results": {"notes": ["HSE06 was started in more than one way, since it can stay in whichever state of an open shell it begins with.", "The run that is given began from a filling of the orbitals that a search in PBEsol+U had found, with a U on the d or f orbitals in its semilocal first stage alone.", "It ends 2.7 meV per atom below the state that HSE06 reaches from r²SCAN+rVV10's moments alone, on the same structure.", "Its orbitals have less symmetry than the structure, which wasn't relaxed in that state.", "A distortion would probably widen the gap, and an edge may lie at only some of the k-points that the structure makes equivalent.", "The remaining notes are on the crystal's structure and ground state.", "In its magnetic order, a distortion shifts atoms by up to 0.06 Å, which is averaged out in the structure that is given."]}, "run_times": {"this_property": ["HSE06 single point with band energies (24 atoms, 18 k-points, bands at 7 k-points, spin-polarised): 80 s on 32 vCPUs (Intel Xeon).", "PBEsol+U single point (24 atoms, 8 k-points, spin-polarised): 28 s on 4 vCPUs (Intel Xeon).", "PBEsol+U single point (24 atoms, 8 k-points, spin-polarised): 16 s on 16 vCPUs (Intel Xeon).", "PBEsol+U search for the lowest filling of the orbitals (24 atoms, 8 k-points, spin-polarised, light settings): 12 min on 4 vCPUs (Intel Xeon).", "HSE06 single point with band energies (24 atoms, 18 k-points, bands at 7 k-points, spin-polarised): 48 min on 32 vCPUs (Intel Xeon).", "Together these used 28 vCPU-hours."]}}